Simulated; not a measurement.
{"formula": "HfGa2Al3", "space_group": "P-4m2", "property": "optical response and colour of a metal", "method": {"name": "r²SCAN", "program": "dft", "known_error": "In our tests on 21 metals, its reflectance near 633 nm missed the measured one by 4 percentage points in the median, but by 19 to 28 in copper, TiN and AuAl₂, and in an earlier test by 38 in VN."}, "notes": ["The spectrum is that of independent particles, without local fields or spin–orbit coupling. The free electrons' damping isn't calculated, but taken as 0.1 eV. The transitions between bands are smeared by 0.1 eV, and their lifetimes, which would smooth peaks and dips, are left out.", "A reflectance is a flat surface's at normal incidence, and the colour is that of its mirror reflection in daylight. They and ε are means over polarisations. The film is free-standing and has that mean ε, and the sunlight is AM1.5G. The sphere is far smaller than the wavelength, and a value for a range is a mean over photon energy. The dip is the lowest clear local minimum from 390 to 750 nm, and its place is only rough.", "The lowest plasmon is taken as the first energy at which ε₁ rises through zero with an ε₂ under 2, or under 5 if that zero is sharp. The strongest peak of energy loss can lie far higher. Over 8 eV ε₁ often grazes zero, so the plasmon can be many eV wide, and another zero could have counted. Its energy hasn't been tested against measurement."], "values": {"unscreened_plasma_energy_of_free_electrons_eV": 4.92, "least_unscreened_plasma_energy_over_polarisations_eV": 4.12, "polarisation_of_plasmon_and_onset": "across c", "lowest_plasmon_eV": 15.34, "interband_onset_eV": null, "reflectance_percent": {"450 nm": 55, "550 nm": 60, "633 nm": 62, "650 nm": 61}, "permittivity_at_633_nm": {"ε1": 0.7, "ε2": 33}, "dip_in_reflectance": {"wavelength_nm": 460, "reflectance_percent": 55}, "interband_ε2": {"0.5 eV": 83, "0.75 eV": 32, "1 eV": 22, "1.25 eV": 23, "1.5 eV": 31, "2 eV": 32, "3 eV": 20, "5 eV": 12}, "colour_CIELAB": {"L*": 82, "a*": 0, "b*": 4, "C*": 4}, "sunlight_absorbed_by_an_opaque_piece_percent": 38, "daylight_through_a_10_nm_film_percent": 15, "width_of_hyperbolic_range_eV": 0.0, "absorption_of_a_small_sphere_in_water_um2_per_um3": {"400 to 700 nm": 11, "700 to 1350 nm": 4.3}, "mean_interband_ε2_from_800_to_2500_nm": 32}, "structure": {"cell": {"a": 4.035, "c": 6.561}, "sites": [["Hf", "1a", 0, 0, 0], ["Ga", "2g", 0, 0.5, 0.2998], ["Al", "1b", 0.5, 0.5, 0], ["Al", "2g", 0, 0.5, 0.6839]], "relaxed_in": "r²SCAN", "starting_structure": "a calculated one from the Alexandria database"}, "ground_state": {"method": "r²SCAN", "program": "dft", "energy_above_hull_meV_per_atom": 76, "magnetic_order": "none"}, "notes_on_the_results": {"notes": ["The free electrons' plasma energy is 4.92 eV (5.3 across c and 4.1 along c). The plasmon is given for light polarised across c, where the crystal conducts best. That polarisation's ε₁ first rises through zero at 1.20 eV, but with an ε₂ of 28 that is too damped to count as a plasmon. The lowest zero that is sharp, or has little loss, is the plasmon at 15.34 eV.", "Up to 8 eV, the mean ε₂ of the transitions between bands has a local peak of 33 at 1.8 eV. For light polarised across c, the ε₂ of the transitions between bands is already over 1 at 0.3 eV, the lowest energy that is looked at, so no onset is given. A clear window, in which it stays under 1 just above the plasmon, is looked for only where the plasmon lies under 5 eV.", "At 633 nm, by axis, ε is −4.2 + 27i across c and 10 + 43i along c.", "The absorption of a small sphere of it in water has no strong, clear peak between 0.5 and 5 eV, but rises to 42 μm² per μm³ by 5 eV. The sphere's plasmon needs ε₁ near −3.5 and a small ε₂.", "From 1.47 eV to 2.23 eV, ε₁ is negative for one polarisation and positive for another, and that is the widest of several such stretches. But to count as hyperbolic it has to be larger in size than ε₂ in both, and no such range is 0.05 eV wide. Within that stretch it comes nearest at 2.02 eV, where ε is −4.9 + 26i across c and 8.2 + 43i along c."]}, "run_times": {"this_property": ["r²SCAN single point with independent-particle optics (6 atoms, 576 k-points, 69 bands, k·p interpolation between the k-points): 53 s on 4 vCPUs (Intel Xeon)."]}}